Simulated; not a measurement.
{"formula": "Cs2Cu2ZrS4", "space_group": "C222", "property": "band gap", "method": {"name": "HSE06, without phonons or spin–orbit coupling, but for the values that name the coupling", "program": "dft", "known_error": "In our tests on nine compounds of Cu with an early transition metal, HSE06 was usually too wide, by 0.3 eV on average, and in two such oxides of Ag it was within 0.25."}, "notes": ["Coordinates of k are in the reciprocal axes of the conventional cell."], "values": {"band_gap_eV": 3.02, "gap_type": "indirect", "valence_top_at": "zone-boundary point k = (0, 0, 0.5)", "conduction_bottom_at": "zone-boundary point k = (0, 1, 0)", "least_direct_gap_eV": 3.26, "least_direct_gap_at": "zone-boundary point k = (0, 1, 0)", "band_gap_with_spin_orbit_eV": 3.0}, "structure": {"cell": {"a": 5.738, "b": 13.876, "c": 5.742}, "sites": [["Cs", "4k", 0.25, 0.25, 0.2625], ["Cu", "2a", 0, 0, 0], ["Cu", "2c", 0.5, 0, 0.5], ["Zr", "2b", 0, 0.5, 0], ["S", "8l", 0.2512, 0.4078, 0.7501]], "relaxed_in": "r²SCAN+rVV10", "starting_structure": "a calculated one, made by putting other elements into a structure from the Materials Project or the Crystallography Open Database and relaxing it with the learned potential PET-OMat"}, "ground_state": {"method": "r²SCAN+rVV10", "program": "dft", "energy_above_hull_meV_per_atom": 44, "band_gap_eV": 2.17, "magnetic_order": "none"}, "notes_on_the_results": {"notes": ["The gap with spin–orbit coupling is HSE06's, less the 0.02 eV that the coupling takes from the gap in r²SCAN on this structure."]}, "run_times": {"this_property": ["HSE06 single point with band energies (9 atoms, 36 k-points, bands at 5 k-points): 15 s on 16 vCPUs (AMD EPYC).", "r²SCAN single point, 2 runs (9 atoms): 4 s (36 k-points) and 9 s (160 k-points) on 4 vCPUs (AMD EPYC).", "r²SCAN single point with band energies, 2 runs (9 atoms, 36 k-points): 14 s (bands at 11 k-points) and 38 s (bands at 72 k-points) on 4 vCPUs (Intel Xeon).", "r²SCAN+SOC single point with band energies (9 atoms, 36 k-points, with a search for the band edges over many further k-points): 57 s on 16 vCPUs (Intel Xeon).", "Together these used 24 vCPU-minutes.", "Of these, the runs added for a study of the band edges with spin–orbit coupling (methods run: r²SCAN, r²SCAN+SOC) used 20 vCPU-minutes.", "A calculation may also rest on runs that weren't added for it."]}}